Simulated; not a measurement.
{"title": "Cl* + H* → HCl(g), at two top atoms that face each other across a trough (Ga–Cl and Sb–H) on GaSb(110)", "sort": "recombinative desorption", "process": "epitaxy on GaSb from the vapour, or its doping, pretreatment or contamination", "equation": "Cl* + H* → HCl(g)", "surface": "GaSb(110): unreconstructed, and the face of cleavage rather than the usual one of growth. It is clean but for the reacting site. The site is two top atoms that face each other across a trough (Ga and Sb), of which the first bears Cl and the second H. In the equation, * marks a group on the surface.", "series": [{"series": "recombinative desorption, as the reaction changes (crystal: GaSb; face: (110); cover of the other sites: none; site: two top atoms that face each other across a trough)", "what_changes": "the reaction", "here": "Cl* + H* → HCl(g), at two top atoms that face each other across a trough (Ga–Cl and Sb–H)"}, {"series": "recombinative desorption, as the crystal changes (reaction: Cl* + H* → HCl(g); face: (110); cover of the other sites: none; site: two top atoms that face each other across a trough)", "what_changes": "the crystal", "here": "GaSb, at two top atoms that face each other across a trough (Ga–Cl and Sb–H)"}, {"series": "recombinative desorption, as the site changes (reaction: Cl* + H* → HCl(g); crystal: GaSb; face: (110); cover of the other sites: none)", "what_changes": "the site", "here": "at two top atoms that face each other across a trough (Ga–Cl and Sb–H)"}], "method": {"slab": "The slab has 5 atomic layers, and was built at the bulk's r²SCAN+rVV10 lattice constants. Its lowest layer is held, as is the underside's ending of H. The top's reconstruction and cover were chosen, and weren't tested against others. For this record DFT relaxed all but the 24 held atoms of the slab's 74 (Ga₃₀Sb₃₀H₁₃Cl), in a periodic cell of 12.95 by 12.21 Å at 90° (1.58 nm²) that is 25 Å high.", "dft": "Plane-wave PAW DFT in our DFT code, with a cutoff of 510 eV (around which the plane waves fade out), a 2×2 mesh of k-points shifted from Γ by 0.5 and 0.5 of a step, Gaussian smearing of 0.02 eV and a dipole correction. Each gas is one molecule in a box, at the same cutoff. Structures were converged on r²SCAN+rVV10's own forces, to 0.03 eV/Å unless a doubt says otherwise, by our optimiser, in which a learned potential only chooses the next point. Each energy is then a single point with a search for lower electronic states, magnetic ones included. The values in HSE06-D3(BJ), rev-vdW-DF2, RPBE and ωB97M-V are such single points on r²SCAN+rVV10's structures, and not those methods' own minima or saddles. RPBE has no dispersion term, so can put a state that dispersion binds, as it does a large adsorbed molecule, far too high.", "search": "Paths were searched with the potential PET-MAD (PET-MAD-S 1.6, learned from r²SCAN without spin), with D3(BJ) added. From 1 choice of reacting atoms it relaxed 95 poses with the bonds half made, tried to climb from 1 of them to saddles, and drove the bonds from 10 other starts, and found 11 paths, repeats included. One of the lowest paths was then tried in DFT. Each saddle has a negative curvature in DFT, and was followed down on both sides. A lower path, or another reaction altogether, may exist.", "zero_point_terms": "They are harmonic, from the vibrations of 10 atoms at and around the reacting bonds, with all the others held. Each is for r²SCAN+rVV10's own states, and needn't suit a method whose value is between others.", "warnings": "The optimiser's points go through the program's interface for dynamics, which can warn of a trajectory's energy whenever the search jumps to an unrelated structure. A real change of electronic state at a given structure shows against its single point, and is then listed as a doubt."}, "known_errors": ["This sort of step missed our check against measurements. Against 6 measured barriers to the desorption of H₂ from Si, Ge and diamond, and of HCl and HBr from Ge, with zero-point terms added and the lowest of our mechanisms for each, r²SCAN+rVV10 was off by 0.33 eV on average (15% of their mean size), and too high in 4. On the same structures the error was 0.34 eV (15%) in HSE06-D3(BJ), 0.43 eV (19%) in rev-vdW-DF2, 0.49 eV (21%) in RPBE. Of 8 differences over 0.3 eV between those cases, r²SCAN+rVV10 had the right sign in 8, and was off by 0.63 eV (39%) on average. Most of the references rest on desorption peaks with an assumed prefactor, and are uncertain by about 15%. The largest misses, on diamond, are each for one mechanism. ", "In 94 random steps of this kind, a second search with two to four times the tries found a path more than 0.1 eV lower, or one with no barrier, in 6, where barriers averaged 1.0 eV. Six slower ones hadn't ended, and neither search can find a mechanism that wasn't among its routes.", "On our structures, mostly of non-metals, VASP's single points repeated 133 of r²SCAN+rVV10's barriers to 0.008 eV on average (1% of their mean size), and 159 reaction energies to 0.012 eV (1%). A finer k-mesh moved such values by under 0.01 eV on average (under 1%), and by 0.17 eV at most.", "Energies are electronic ones, extrapolated to no smearing, with no zero-point, thermal or entropy terms and no spin–orbit coupling. They hold for this slab and coverage, and the slab's size wasn't varied for this case."], "reacting_bonds": {"site_and_mechanism": "the two groups join and leave", "bonds_to_form": ["Cl74–H73"], "bonds_to_break": ["Sb10–H73"], "bonds_free_to_break_or_stay": ["Ga8–Cl74"]}, "outcome": "One saddle was found on the path. The path's largest rise is from the surface before the step to the products apart.", "values": [{"quantity": "barrier", "definition": "The energy of the saddle less that of the surface before the step.", "eV": {"r²SCAN+rVV10": 0.5, "HSE06-D3(BJ)": 0.54, "rev-vdW-DF2": 0.43, "RPBE": 0.47, "ωB97M-V": 0.75}, "agreement": "The slab's 4 methods with dispersion span 0.32 eV, or 64% of r²SCAN+rVV10's value.", "zero_point_term_to_add_eV": {"r²SCAN+rVV10": -0.08}}, {"quantity": "reverse barrier", "definition": "The energy of the saddle less that of the path's end.", "eV": {"r²SCAN+rVV10": 0.06, "HSE06-D3(BJ)": 0.11, "rev-vdW-DF2": 0.05, "RPBE": 0.09, "ωB97M-V": 0.25}, "agreement": "The slab's 4 methods with dispersion span 0.20 eV.", "zero_point_term_to_add_eV": {"r²SCAN+rVV10": -0.08}}, {"quantity": "largest rise", "definition": "Each method's own largest rise from one state to a later one, between the reactants and the products, among the states that it calculated. In r²SCAN+rVV10 it's from the surface before the step to the products apart.", "eV": {"r²SCAN+rVV10": 0.91, "HSE06-D3(BJ)": 0.94, "rev-vdW-DF2": 0.78, "RPBE": 0.47, "ωB97M-V": 0.9}, "agreement": "The slab's 4 methods with dispersion span 0.16 eV, or 18% of r²SCAN+rVV10's value.", "zero_point_term_to_add_eV": {"r²SCAN+rVV10": -0.02}}, {"quantity": "reaction energy", "definition": "The energy of the products apart less that of the surface before the step. It's negative where the step releases energy. The surface after is the lowest of 2 relaxed forms.", "eV": {"r²SCAN+rVV10": 0.91, "HSE06-D3(BJ)": 0.94, "rev-vdW-DF2": 0.78, "RPBE": 0.4, "ωB97M-V": 0.9}, "agreement": "The slab's 4 methods with dispersion agree on the sign, and span 0.16 eV, or 18% of r²SCAN+rVV10's value. RPBE, without dispersion, has the same sign as r²SCAN+rVV10.", "zero_point_term_to_add_eV": {"r²SCAN+rVV10": -0.02}}, {"quantity": "reaction energy before anything leaves", "definition": "The energy of the path's end less that of the surface before the step.", "eV": {"r²SCAN+rVV10": 0.45, "HSE06-D3(BJ)": 0.43, "rev-vdW-DF2": 0.38, "RPBE": 0.38, "ωB97M-V": 0.5}, "agreement": "The slab's 4 methods with dispersion agree on the sign, and span 0.12 eV, or 27% of r²SCAN+rVV10's value. RPBE, without dispersion, has the same sign as r²SCAN+rVV10.", "zero_point_term_to_add_eV": {"r²SCAN+rVV10": 0.0}}, {"quantity": "desorption energy of what leaves", "definition": "The energy of the products apart less that of the path's end. It includes the surface's relaxation afterwards, and no barrier to it was searched for.", "eV": {"r²SCAN+rVV10": 0.46, "HSE06-D3(BJ)": 0.51, "rev-vdW-DF2": 0.4, "RPBE": 0.02, "ωB97M-V": 0.4}, "agreement": "The slab's 4 methods with dispersion agree on the sign, and span 0.11 eV, or 24% of r²SCAN+rVV10's value.", "zero_point_term_to_add_eV": {"r²SCAN+rVV10": -0.02}}], "rate_constants": {"about": "log₁₀ of rates in s⁻¹ over one saddle at one site, by harmonic transition-state theory. Each takes its method's energies, and r²SCAN+rVV10's quantum vibrations of the atoms that the zero-point terms cover, with those under 50 cm⁻¹ raised to that. The spread is that of the methods with dispersion. It isn't the whole error, since tunnelling, other paths, anharmonic motion and the other atoms' entropy are left out. None is given where a barrier is too low for the theory, or from a molecule that the method binds by under 3kT. They haven't been checked against measurements, and aren't rates of growth or etching.", "tables": [{"of": "From the surface before the step over the saddle. The products lie above this saddle, so the whole step can be far slower.", "rates": [{"celsius": 400, "log10_per_second": {"r²SCAN+rVV10": 9.3, "HSE06-D3(BJ)": 9.0, "rev-vdW-DF2": 9.8, "RPBE": 9.5, "ωB97M-V": 7.4}, "spread_in_decades": 2.4}, {"celsius": 550, "log10_per_second": {"r²SCAN+rVV10": 9.9, "HSE06-D3(BJ)": 9.7, "rev-vdW-DF2": 10.3, "RPBE": 10.1, "ωB97M-V": 8.4}, "spread_in_decades": 1.9}, {"celsius": 700, "log10_per_second": {"r²SCAN+rVV10": 10.4, "HSE06-D3(BJ)": 10.1, "rev-vdW-DF2": 10.7, "RPBE": 10.5, "ωB97M-V": 9.1}, "spread_in_decades": 1.6}]}, {"of": "Backwards from the path's end over the saddle. The molecule can desorb instead, so this doesn't rank gases by how readily they react.", "rates": [{"celsius": 400, "log10_per_second": {"r²SCAN+rVV10": null, "HSE06-D3(BJ)": 12.0, "rev-vdW-DF2": null, "RPBE": null, "ωB97M-V": 10.9}}, {"celsius": 550, "log10_per_second": {"r²SCAN+rVV10": null, "HSE06-D3(BJ)": 12.0, "rev-vdW-DF2": null, "RPBE": null, "ωB97M-V": 11.2}}, {"celsius": 700, "log10_per_second": {"r²SCAN+rVV10": null, "HSE06-D3(BJ)": 12.1, "rev-vdW-DF2": null, "RPBE": null, "ωB97M-V": 11.4}}]}]}, "states": {"about": "All of these are r²SCAN+rVV10's, unless a key names another method. An atom's number is its place in the cell, and a bonded neighbour is any atom within about 1.3 times the sum of the covalent radii, which at a saddle can be a mere contact. Energies count from the surface before the step, with any arriving gas far away. An imaginary wavenumber is from DFT's curvature along a direction that the optimiser's model gave, so its size is a lower limit. Stiff vibrations are the harmonic ones above 1300 cm⁻¹, of the atoms around the reacting bonds alone. A slab's gap and edges are those of the whole thin slab at its k-points, surface states and underside included, so they aren't the material's own. Those points omit Γ, so they can overstate even the slab's gap, and serve only to compare states. Where a molecule has no bound empty level, its LUMO is a state of its box. The dipole is the whole cell's, and is positive where its positive end is on top.", "in_order": [{"state": "the surface before the step", "is": "a minimum", "energy_eV": 0.0, "lengths_Å": {"Cl74–H73": 3.14, "Sb10–H73": 1.7, "Ga8–Cl74": 2.23}, "stiff_vibrations_per_cm": [1967], "bonded_neighbours_Å": {"Ga8": "Cl74 2.23, Sb20 2.66, Sb4 2.67, Sb5 2.67", "Sb10": "H73 1.70, Ga1 2.66, Ga2 2.66, Ga22 2.69", "H73": "Sb10 1.70", "Cl74": "Ga8 2.23"}, "bader_charges_e": {"Ga8": 0.66, "Sb10": 0.0, "H73": -0.23, "Cl74": -0.66}, "gap_eV": {"r²SCAN+rVV10": 1.32, "HSE06-D3(BJ)": 1.68}, "band_edges_from_the_vacuum_eV": {"r²SCAN+rVV10": {"highest_filled": -5.28, "lowest_empty": -3.96}, "HSE06-D3(BJ)": {"highest_filled": -5.43, "lowest_empty": -3.75}}, "dipole_e_Å": -0.19}, {"state": "the path's start", "is": "a minimum", "energy_eV": 0.0, "lengths_Å": {"Cl74–H73": 3.12, "Sb10–H73": 1.7, "Ga8–Cl74": 2.23}}, {"state": "the saddle", "is": "a saddle", "energy_eV": 0.5, "lengths_Å": {"Cl74–H73": 1.58, "Sb10–H73": 2.02, "Ga8–Cl74": 2.5}, "angles_deg": {"Sb10–H73–Cl74": 168, "Ga8–Cl74–H73": 111}, "imaginary_wavenumber_per_cm": 418, "bonded_neighbours_Å": {"Ga8": "Cl74 2.50, Sb20 2.62, Sb4 2.65, Sb5 2.68", "Sb10": "H73 2.02, Ga2 2.63, Ga1 2.66, Ga22 2.67", "H73": "Cl74 1.58, Sb10 2.02", "Cl74": "H73 1.58, Ga8 2.50"}, "bader_charges_e": {"Ga8": 0.51, "Sb10": -0.31, "H73": 0.18, "Cl74": -0.51}, "gap_eV": {"r²SCAN+rVV10": 1.36, "HSE06-D3(BJ)": 1.71}, "dipole_e_Å": -0.04}, {"state": "the path's end", "is": "a minimum", "energy_eV": 0.45, "lengths_Å": {"Cl74–H73": 1.35, "Sb10–H73": 2.45, "Ga8–Cl74": 2.74}, "stiff_vibrations_per_cm": [2024], "bonded_neighbours_Å": {"Ga8": "Sb20 2.62, Sb4 2.64, Sb5 2.65, Cl74 2.74", "Sb10": "Ga2 2.63, Ga1 2.64, Ga22 2.68", "H73": "Cl74 1.35", "Cl74": "H73 1.35, Ga8 2.74"}, "bader_charges_e": {"Ga8": 0.43, "Sb10": -0.38, "H73": 0.3, "Cl74": -0.39}, "gap_eV": {"r²SCAN+rVV10": 1.37, "HSE06-D3(BJ)": 1.72}, "dipole_e_Å": 0.03}, {"state": "the surface after the step", "is": "a minimum", "bonded_neighbours_Å": {"Ga8": "Sb20 2.61, Sb4 2.63, Sb5 2.63", "Sb10": "Ga1 2.63, Ga2 2.63, Ga22 2.67"}, "bader_charges_e": {"Ga8": 0.33, "Sb10": -0.29}, "gap_eV": {"r²SCAN+rVV10": 1.35, "HSE06-D3(BJ)": 1.69}, "band_edges_from_the_vacuum_eV": {"r²SCAN+rVV10": {"highest_filled": -5.06, "lowest_empty": -3.72}, "HSE06-D3(BJ)": {"highest_filled": -5.2, "lowest_empty": -3.51}}, "dipole_e_Å": 0.03}, {"state": "the leaving gas", "is": "a molecule of HCl", "lengths_Å": {"Cl74–H73": 1.28}, "stiff_vibrations_per_cm": [2971], "bonded_neighbours_Å": {"H73": "Cl74 1.28", "Cl74": "H73 1.28"}, "bader_charges_e": {"H73": 0.29, "Cl74": -0.29}, "homo_lumo_gap_eV": {"r²SCAN+rVV10": 7.77, "HSE06-D3(BJ)": 8.29}}]}, "structures": {"about": "Positions in Å of the reacting groups and the atoms that hold them, with the vacuum along +z. The slab is periodic in its plane, so two bonded atoms may be printed a cell apart. The minima and saddles are r²SCAN+rVV10's.", "the path's start": "Ga1 -0.23 11.80 15.52; Ga2 4.57 11.79 15.54; Sb4 2.18 4.26 16.33; Sb5 6.43 4.29 16.32; Ga8 4.30 5.86 15.99; Sb10 2.17 10.70 15.85; Sb20 4.34 7.47 13.88; Ga22 2.20 8.99 13.77; H73 2.14 9.63 17.17; Cl74 4.23 7.36 17.65", "the saddle": "Ga1 -0.06 11.64 15.55; Ga2 4.46 11.70 15.50; Sb4 2.13 4.28 16.30; Sb5 6.38 4.39 16.35; Ga8 4.20 5.85 15.80; Sb10 2.24 10.42 16.10; Sb20 4.32 7.54 13.80; Ga22 2.18 9.07 13.79; H73 2.95 8.76 17.01; Cl74 3.80 7.56 17.57", "the path's end": "Ga1 -0.02 11.65 15.54; Ga2 4.38 11.69 15.51; Sb4 2.14 4.27 16.29; Sb5 6.44 4.32 16.32; Ga8 4.26 5.71 15.67; Sb10 2.20 10.40 16.21; Sb20 4.32 7.55 13.82; Ga22 2.17 9.09 13.87; H73 3.23 8.43 17.25; Cl74 4.00 7.46 17.77"}, "run_times": ["relaxations with the learned potential PET-MAD and D3(BJ) (74 atoms): 21 s on 8 vCPUs (Intel Xeon).", "search for the step's paths with the learned potential PET-MAD and D3(BJ) (74 atoms): 262 s on 16 vCPUs (AMD EPYC).", "r²SCAN+rVV10 relaxation in our DFT code, with the learned potential PET-MAD choosing the steps, 3 runs (72 to 74 atoms): 82 to 197 s each on 16 vCPUs (AMD EPYC, Intel Xeon).", "r²SCAN+rVV10 single point in our DFT code, with a search for lower electronic states, 7 runs (72 to 74 atoms): 112 to 325 s each on 16 vCPUs (AMD EPYC, AMD EPYC 9755, Intel Xeon).", "r²SCAN+rVV10 search for saddles and their ends in our DFT code, with the learned potential PET-MAD choosing the steps (74 atoms): 591 s on 16 vCPUs (Intel Xeon).", "r²SCAN+rVV10 relaxation of a molecule in our DFT code, with the learned potential PET-MAD choosing the steps (2 atoms): 10 s on 8 vCPUs (AMD EPYC).", "r²SCAN+rVV10 single point of a molecule in our DFT code, with a search for lower electronic states (2 atoms): 20 s on 8 vCPUs (AMD EPYC 9755).", "rev-vdW-DF2 single point of a molecule in our DFT code, with a search for lower electronic states (2 atoms): 14 s on 8 vCPUs (Intel Xeon).", "RPBE single point of a molecule in our DFT code, with a search for lower electronic states (2 atoms): 6 s on 8 vCPUs (AMD EPYC 9755).", "HSE06-D3(BJ) single point of a molecule in our DFT code, with a search for lower electronic states (2 atoms): 11 s on 8 vCPUs (AMD EPYC 9755).", "ωB97M-V single point of a molecule in our DFT code, with a search for lower electronic states (2 atoms): 46 s on 8 vCPUs (AMD EPYC 9755).", "rev-vdW-DF2 single point in our DFT code, with a search for lower electronic states (74 atoms): 75 s on 16 vCPUs (AMD EPYC).", "RPBE single point in our DFT code, with a search for lower electronic states (74 atoms): 85 s on 16 vCPUs (Intel Xeon).", "HSE06-D3(BJ) single point in our DFT code, with a search for lower electronic states (74 atoms): 951 s on 16 vCPUs (Intel Xeon).", "ωB97M-V single point in our DFT code, with a search for lower electronic states (74 atoms): 2,752 s on 16 vCPUs (AMD EPYC).", "rev-vdW-DF2 single points on 3 structures in our DFT code, with a search for lower electronic states (74 atoms): 236 s on 16 vCPUs (AMD EPYC).", "RPBE single points on 3 structures in our DFT code, with a search for lower electronic states (74 atoms): 181 s on 16 vCPUs (AMD EPYC).", "HSE06-D3(BJ) single points on 3 structures in our DFT code, with a search for lower electronic states (74 atoms): 2,251 s on 16 vCPUs (AMD EPYC).", "ωB97M-V single points on 3 structures in our DFT code, with a search for lower electronic states (74 atoms): 9,545 s on 16 vCPUs (AMD EPYC).", "r²SCAN+rVV10 force constants by finite differences in our DFT code, 4 runs (72 to 74 atoms): 1,045 to 1,489 s each on 16 vCPUs (Intel Xeon, Intel Xeon 6975P-C).", "r²SCAN+rVV10 force constants by finite differences in our DFT code (2 atoms): 28 s on 8 vCPUs (AMD EPYC 9755)."]}